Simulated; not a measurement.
{"formula": "PbZrS3", "space_group": "Pnma", "property": "band gap", "method": {"name": "HSE06, without phonons or spin–orbit coupling, but for the values that name the coupling", "program": "dft", "known_error": "In our tests on 150 semiconductors to which it gave 1 to 4 eV, HSE06 missed the measured gap by 0.3 eV on average, and was up to about 1 eV too narrow in ionic ones."}, "notes": ["HSE06's band edges were sought on its k-mesh, at points where the ground state's bands lie at or near their edges, and where its own levels pointed to a narrower gap. So a place that symmetry doesn't fix is usually taken from those bands, and is only rough.", "The change that spin–orbit coupling makes to the gap is from HSE06 made self-consistent with it.", "Coordinates of k are in the reciprocal axes of the conventional cell."], "structure": {"cell": {"a": 9.239, "b": 3.801, "c": 14.027}, "sites": [["Pb", "4c", 0.026, 0.25, 0.1734], ["Zr", "4c", 0.1659, 0.25, 0.5482], ["S", "4c", 0.0084, 0.25, 0.3952], ["S", "4c", 0.1708, 0.25, 0.9897], ["S", "4c", 0.2717, 0.25, 0.714]], "relaxed_in": "r²SCAN", "starting_structure": "a measured one from the Crystallography Open Database"}, "values": {"band_gap_eV": 2.02, "gap_type": "direct", "valence_top_at": "near k = (0.13, 0, 0)", "conduction_bottom_at": "near k = (0.13, 0, 0)", "least_direct_gap_eV": 2.02, "band_gap_with_spin_orbit_eV": 2.0, "least_direct_gap_with_spin_orbit_eV": 2.0}, "ground_state": {"method": "r²SCAN", "program": "dft", "energy_above_hull_meV_per_atom": 0, "band_gap_eV": 1.59, "band_gap_with_spin_orbit_eV": 1.58, "magnetic_order": "none"}, "run_times": {"this_property": ["HSE06 single point with band energies (20 atoms, 24 k-points, bands at 6 k-points): 27 s on 32 vCPUs (AMD EPYC).", "HSE06 single point with band energies (20 atoms, 10 k-points, bands at 1 k-point): 18 s on 16 vCPUs (AMD EPYC).", "HSE06+SOC single point with band energies (20 atoms, 10 k-points, bands at 1 k-point): 89 s on 32 vCPUs (AMD EPYC).", "Together these used 67 vCPU-minutes."]}}